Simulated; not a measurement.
{"material": "amorphous SiO₂/largely crystalline HfO₂ with an oxide layer of 50% Lu and 50% Nb, at 3.6×10¹⁴ cations/cm²", "family": "thinner and thicker dipole layers between amorphous silica and largely crystalline hafnia", "design": {"dopant": "Lu", "codopant": "Nb", "share": 50, "cations": 4}, "added_cations_1e14_per_cm2": {"Lu": 1.81, "Nb": 1.81}, "method": "Learned potentials made this structure. NEP89 quenched the two films, and PET-MAD relaxed them, and then, with every mass set to 25 u, melted the middle of the stack at 5000 K, held it at 3200 K for 4.5 ps, cooled it to 1400 K in 9 ps and then to 100 K, and relaxed it. r²SCAN at 500 eV (PAW, Γ point, dipole correction) then relaxed it for up to 12 steps, towards 0.12 eV/Å. Atoms tagged 0 stayed where the potentials put them, and those tagged 2 moved as one body. The undoped stacks' and crystalline oxides' values were calculated beforehand in the DFT code, with the same PAW files. A threshold shift is the vacuum step of a blank, which is the same stack with a layer of HfO₂, less this stack's. The blank's layer has as many cations as this one. What HSE06 adds to the blank is taken from a blank with eight. No cell was tested for whether bonds still join the silica to the hafnia.", "check_against_measurements": "At this dose the method failed its check. With La, Al and Y, mean shifts from the blank were 0.165 V off, where predicting no shift gives 0.166, though the three came out in the measured order. From the stack with no layer, which wasn't the check's zero, they were 0.05 V off. The measured values were interpolated or scaled from other doses, and the other elements and quantities are unchecked at this one. No measured shift was compared for Lu. No measured shift was compared for Nb.", "limits": "There is no silicon channel, gate metal or fixed charge, and the layer was put at the interface by hand. The potentials have no explicit long-range electrostatics. PET-MAD's energies favour large dipoles more than r²SCAN's do, so it probably exaggerates differences between layers. The slab's free faces can set its gap. The melt's height is fixed by an assumed volume for each oxide, which the added thickness mostly repeats.", "note": "This is one small glass. Its step scatters from glass to glass by 0.6 to 1.2 V, depending on the layer, so only the mean of many is a prediction. A state's shares are as the DFT code divides it among the atoms, and another division would give other shares.", "zero_of_the_shifts": "The blank only adds HfO₂ to HfO₂, which should shift nothing, yet its vacuum step lies 0.21 ± 0.05 V from that of the stack with no layer, for an unknown cause. So the zero of these shifts is unsure by about that much, and those from the blank were mostly more negative than the measured ones. This layer's mean shift is negative from the blank and positive from the stack with no layer, so the calculation doesn't show which way it moves a threshold.", "threshold_shift_of_all_cells_V": {"mean": -0.045, "standard_error": 0.076, "cells": 127, "mean_from_the_stack_with_no_layer": 0.175}, "r2SCAN": {"vacuum_step_hafnia_less_silica_eV": -1.184, "slab_gap_eV": 3.067, "highest_filled_state_shares": {"O": 0.96, "Si": 0.0, "Hf": 0.04, "Nb": 0.0, "Lu": 0.0}, "lowest_empty_state_shares": {"O": 0.34, "Si": 0.0, "Hf": 0.06, "Nb": 0.59, "Lu": 0.0}, "threshold_shift_V": -0.603, "largest_force_left_eV_per_angstrom": 0.052, "dopants": {"Lu": {"effective_coordination_number": 6.1, "oxygen_bond_angstrom": 2.257, "share_of_its_oxygens_on_Si": 0.54, "share_of_its_oxygens_on_Hf": 0.69}, "Nb": {"effective_coordination_number": 4.93, "oxygen_bond_angstrom": 1.935, "share_of_its_oxygens_on_Si": 0.36, "share_of_its_oxygens_on_Hf": 0.64}}, "Si_O_Si_bridges": 40, "oxygens_on_one_Si": 16, "O_O_bonds": 0}, "structure_from_the_learned_potentials": {"cell_angstrom": [10.5, 10.5, 28.0], "elements": "O O O O O Si Si O Si Si Si Si O O O O O O Si O O O Si O Si Si O Si Si O O O O O O Si O O O O Si O O O O Si Si Si O O O Si Si Si O O O O O O O Si O O O Si O O Si Si O O Hf O O O Hf Hf O O O O Hf O O Hf O O Hf O Hf O O O Hf O O O O O Hf Hf O O O O O O O Hf O O O O O O O Hf Hf Hf Hf O O O O O Hf O O Hf Hf O O Hf Hf O O Hf Hf O Hf Hf O O O O O O O O Nb Lu Nb O O Lu", "tags": "000111011101001011000011101100111010001100010100101011000010011110001111122112112121112111222211122221122222211211121122211122222212112112111221111111111111", "positions_angstrom": [[0.65, 7.372, 8.643], [7.923, 1.244, 8.871], [8.606, 9.774, 5.858], [1.554, 3.896, 10.548], [2.606, 0.137, 11.211], [7.391, 7.063, 9.992], [7.054, 9.508, 6.301], [6.287, 8.209, 10.188], [8.12, 2.857, 9.238], [5.979, 9.535, 11.034], [3.577, 5.791, 7.233], [6.111, 2.178, 15.942], [9.646, 9.429, 8.166], [1.666, 3.479, 5.306], [8.913, 7.65, 10.19], [0.365, 2.667, 7.404], [9.502, 1.991, 16.73], [2.675, 6.556, 14.062], [6.63, 6.561, 7.036], [2.725, 1.775, 6.928], [2.504, 6.864, 6.634], [7.392, 6.573, 8.481], [2.79, 4.974, 10.241], [0.434, 1.48, 11.057], [7.818, 9.419, 13.45], [6.426, 0.661, 8.609], [5.722, 0.296, 10.03], [0.184, 3.09, 11.123], [10.016, 9.482, 6.598], [9.395, 3.806, 5.534], [9.418, 3.297, 10.091], [6.837, 5.793, 10.857], [1.55, 0.46, 17.414], [0.58, 0.2, 6.415], [7.304, 9.763, 11.956], [1.262, 1.297, 7.418], [8.175, 3.65, 7.847], [7.003, 2.709, 5.607], [6.736, 3.312, 9.998], [2.519, 6.177, 11.316], [0.353, 3.848, 6.258], [1.536, 0.612, 8.846], [5.041, 6.431, 7.325], [4.35, 4.481, 10.474], [3.737, 4.37, 6.488], [3.208, 9.726, 12.402], [5.783, 1.675, 5.917], [3.136, 2.977, 5.922], [5.061, 5.438, 15.039], [4.432, 2.27, 5.19], [0.584, 0.951, 14.637], [7.929, 3.869, 6.26], [1.921, 6.866, 12.666], [1.226, 0.263, 10.388], [6.676, 9.743, 7.874], [6.801, 7.912, 6.131], [5.627, 1.62, 7.551], [6.175, 0.134, 5.475], [4.675, 9.238, 11.924], [0.434, 5.36, 6.874], [0.163, 8.031, 6.181], [10.115, 8.423, 9.37], [0.38, 9.369, 10.443], [0.437, 3.97, 17.92], [2.14, 8.491, 12.523], [0.928, 6.899, 7.087], [2.892, 5.455, 8.665], [7.207, 5.324, 6.15], [5.931, 4.419, 10.864], [9.601, 3.606, 17.011], [2.836, 3.892, 18.645], [10.186, 3.36, 12.637], [5.493, 9.491, 15.823], [1.607, 0.194, 20.798], [10.351, 8.3, 22.808], [9.809, 4.346, 15.53], [2.409, 7.399, 15.823], [3.354, 1.611, 21.281], [9.026, 8.295, 13.767], [0.013, 1.641, 19.152], [6.856, 0.241, 22.752], [6.62, 0.679, 15.825], [10.352, 6.859, 21.284], [4.954, 2.88, 15.011], [3.223, 1.377, 19.14], [9.9, 7.874, 17.655], [5.103, 7.974, 20.994], [3.774, 9.308, 18.913], [2.462, 0.695, 15.449], [7.747, 5.55, 13.958], [5.104, 9.447, 22.383], [8.614, 5.446, 20.798], [3.353, 0.242, 22.754], [8.6, 7.972, 20.996], [1.814, 9.706, 18.916], [0.096, 7.429, 15.688], [8.321, 3.922, 17.911], [6.85, 8.3, 22.81], [5.103, 2.725, 20.991], [6.855, 5.49, 22.753], [5.104, 4.197, 22.381], [1.675, 5.667, 18.643], [6.055, 9.314, 17.728], [10.356, 5.491, 22.758], [3.354, 5.492, 22.756], [3.354, 8.302, 22.808], [8.615, 0.194, 20.798], [1.606, 5.444, 20.799], [10.356, 0.24, 22.756], [9.57, 6.196, 14.409], [3.334, 6.678, 19.207], [8.604, 2.723, 20.996], [1.718, 9.293, 15.362], [10.152, 9.435, 18.965], [0.374, 6.392, 12.953], [1.603, 7.972, 20.997], [4.13, 0.29, 16.567], [5.115, 0.549, 18.517], [3.352, 6.862, 21.283], [6.851, 6.861, 21.284], [1.604, 9.447, 22.383], [5.474, 2.468, 17.431], [6.816, 7.241, 19.246], [2.388, 2.595, 16.423], [5.108, 0.198, 20.798], [10.356, 3.05, 22.805], [8.604, 9.446, 22.383], [6.852, 3.051, 22.807], [1.606, 2.722, 20.994], [1.606, 4.196, 22.383], [8.987, 0.573, 18.362], [3.356, 3.05, 22.807], [10.323, 6.506, 19.086], [4.961, 7.613, 18.45], [6.853, 1.613, 21.282], [2.396, 5.63, 16.744], [1.504, 7.948, 17.795], [8.607, 4.196, 22.382], [10.212, 9.6, 14.953], [7.078, 1.027, 18.996], [7.428, 5.63, 18.246], [10.355, 1.609, 21.281], [5.105, 5.447, 20.797], [3.451, 0.039, 13.793], [4.266, 7.905, 16.44], [8.687, 0.225, 13.959], [5.545, 5.639, 17.683], [9.24, 9.696, 16.673], [6.563, 8.886, 14.292], [7.354, 3.091, 15.248], [6.243, 4.43, 14.189], [4.098, 4.224, 16.72], [1.739, 2.404, 18.192], [8.385, 6.693, 16.941], [5.9, 3.943, 12.418], [9.454, 2.321, 14.333]]}, "structure_after_r2SCAN": {"cell_angstrom": [10.5, 10.5, 28.0], "elements": "O O O O O Si Si O Si Si Si Si O O O O O O Si O O O Si O Si Si O Si Si O O O O O O Si O O O O Si O O O O Si Si Si O O O Si Si Si O O O O O O O Si O O O Si O O Si Si O O Hf O O O Hf Hf O O O O Hf O O Hf O O Hf O Hf O O O Hf O O O O O Hf Hf O O O O O O O Hf O O O O O O O Hf Hf Hf Hf O O O O O Hf O O Hf Hf O O Hf Hf O O Hf Hf O Hf Hf O O O O O O O O Nb Lu Nb O O Lu", "tags": "000111011101001011000011101100111010001100010100101011000010011110001111122112112121112111222211122221122222211211121122211122222212112112111221111111111111", "positions_angstrom": [[0.65, 7.372, 8.643], [7.923, 1.244, 8.871], [8.606, 9.774, 5.858], [1.652, 3.929, 10.541], [2.776, 0.082, 11.038], [7.452, 7.074, 9.985], [7.054, 9.508, 6.301], [6.39, 8.243, 10.216], [8.177, 2.842, 9.231], [6.154, 9.578, 11.065], [3.577, 5.791, 7.233], [6.562, 2.33, 15.855], [9.646, 9.429, 8.166], [1.666, 3.479, 5.306], [8.972, 7.642, 10.185], [0.365, 2.667, 7.404], [9.953, 2.143, 16.711], [3.124, 6.7, 13.938], [6.63, 6.561, 7.036], [2.725, 1.775, 6.928], [2.504, 6.864, 6.634], [7.392, 6.573, 8.481], [2.877, 5.007, 10.239], [0.611, 1.491, 11.123], [8.218, 9.511, 13.34], [6.426, 0.661, 8.609], [5.788, 0.312, 10.06], [0.299, 3.096, 11.088], [10.016, 9.482, 6.598], [9.395, 3.806, 5.534], [9.521, 3.211, 10.05], [6.903, 5.814, 10.856], [2.091, 0.637, 17.378], [0.58, 0.2, 6.415], [7.551, 9.836, 11.887], [1.262, 1.297, 7.418], [8.175, 3.65, 7.847], [7.003, 2.709, 5.607], [6.819, 3.321, 10.008], [2.665, 6.266, 11.26], [0.353, 3.848, 6.258], [1.536, 0.612, 8.846], [5.041, 6.431, 7.325], [4.438, 4.506, 10.449], [3.737, 4.37, 6.488], [3.388, 9.831, 12.324], [5.783, 1.675, 5.917], [3.136, 2.977, 5.922], [5.439, 5.581, 14.942], [4.432, 2.27, 5.19], [0.971, 1.103, 14.618], [7.929, 3.869, 6.26], [2.182, 6.959, 12.651], [1.314, 0.254, 10.385], [6.676, 9.743, 7.874], [6.801, 7.912, 6.131], [5.627, 1.62, 7.551], [6.175, 0.134, 5.475], [4.874, 9.278, 11.996], [0.434, 5.36, 6.874], [0.163, 8.031, 6.181], [10.151, 8.444, 9.374], [0.424, 9.385, 10.455], [0.957, 4.118, 17.853], [2.292, 8.617, 12.558], [0.928, 6.899, 7.087], [2.892, 5.455, 8.665], [7.207, 5.324, 6.15], [6.013, 4.437, 10.85], [10.094, 3.751, 16.995], [3.37, 4.088, 18.558], [10.324, 3.439, 12.584], [5.977, 9.654, 15.758], [2.189, 0.386, 20.676], [10.933, 8.491, 22.686], [10.233, 4.468, 15.511], [2.904, 7.559, 15.692], [3.936, 1.803, 21.16], [9.415, 8.398, 13.693], [0.561, 1.805, 19.051], [7.438, 0.433, 22.631], [7.113, 0.846, 15.715], [10.934, 7.051, 21.163], [5.37, 3.003, 14.955], [3.812, 1.599, 19.033], [10.461, 8.049, 17.523], [5.685, 8.166, 20.872], [4.317, 9.498, 18.81], [2.897, 0.894, 15.354], [8.105, 5.664, 13.854], [5.686, 9.639, 22.261], [9.196, 5.638, 20.677], [3.935, 0.434, 22.632], [9.182, 8.164, 20.875], [2.353, 9.828, 18.828], [0.634, 7.623, 15.57], [8.832, 4.106, 17.907], [7.432, 8.492, 22.689], [5.685, 2.917, 20.869], [7.437, 5.682, 22.632], [5.686, 4.389, 22.26], [2.213, 5.836, 18.538], [6.59, 9.488, 17.631], [10.938, 5.682, 22.636], [3.936, 5.684, 22.634], [3.936, 8.494, 22.687], [9.197, 0.386, 20.677], [2.188, 5.636, 20.677], [10.938, 0.432, 22.634], [9.873, 6.32, 14.5], [3.877, 6.872, 19.09], [9.186, 2.915, 20.874], [2.22, 9.481, 15.322], [10.705, 9.579, 18.859], [0.698, 6.423, 13.051], [2.185, 8.164, 20.876], [4.618, 0.469, 16.412], [5.66, 0.737, 18.423], [3.934, 7.054, 21.162], [7.433, 7.053, 21.163], [2.186, 9.639, 22.262], [5.972, 2.626, 17.357], [7.408, 7.403, 19.084], [2.857, 2.784, 16.347], [5.69, 0.39, 20.676], [10.938, 3.242, 22.684], [9.186, 9.638, 22.262], [7.434, 3.243, 22.685], [2.188, 2.914, 20.872], [2.188, 4.388, 22.261], [9.527, 0.714, 18.274], [3.938, 3.242, 22.686], [10.848, 6.673, 18.946], [5.497, 7.788, 18.336], [7.435, 1.805, 21.161], [2.892, 5.802, 16.632], [2.036, 8.106, 17.686], [9.189, 4.388, 22.261], [10.703, 9.708, 14.794], [7.628, 1.197, 18.889], [7.941, 5.832, 18.02], [10.937, 1.801, 21.16], [5.687, 5.639, 20.675], [3.625, 0.335, 13.574], [4.753, 8.079, 16.358], [9.113, 0.317, 13.798], [6.057, 5.834, 17.523], [9.778, 9.849, 16.552], [6.987, 8.994, 14.226], [7.766, 3.272, 15.164], [6.599, 4.564, 14.081], [4.565, 4.372, 16.63], [2.275, 2.561, 18.133], [8.96, 6.811, 16.649], [6.031, 3.977, 12.401], [9.784, 2.398, 14.314]]}, "run_times": ["melt and quench of 2 cells with the learned potential PET-MAD, 64 runs (156 atoms): 2,317 to 8,830 s each on 4 vCPUs (AMD EPYC, Intel Xeon).", "r²SCAN relaxation, 128 runs (156 atoms): 82 to 700 s each on 16 vCPUs (AMD EPYC, Intel Xeon).", "HSE06 single point, 4 runs (156 atoms): 394 to 645 s each on 16 vCPUs (AMD EPYC, Intel Xeon)."]}